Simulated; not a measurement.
{"formula": "Pd5Zn2", "space_group": "C2/c", "property": "Bader charges", "method": {"name": "r²SCAN, with Bader's analysis of the density", "program": "our DFT code", "known_error": "In our tests on over 100 crystals, our DFT code's and VASP's mean charges of an element differed by 0.01 e in the median, and by about 0.3 e at most, in perchlorates, where our DFT code's match a calculation with all the electrons."}, "notes": ["Sites are numbered by element in the order of the structure's list, and are given only where an element's atoms differ by 0.05 e or more.", "A Bader charge is not an oxidation state: in a salt it's usually smaller, and in an alloy it also counts how the atoms share the space.", "Our own script averages the atoms' charges, and gives any maximum of the density on a bond between two like atoms of a non-metal or metalloid to those atoms.", "Electrons between the atoms, as in an electride, count as an atom's unless the density has a maximum there."], "structure": {"cell": {"a": 12.317, "b": 4.593, "c": 7.195, "beta": 95.36}, "sites": [["Pd", "4e", 0, 0.2196, 0.25], ["Pd", "8f", 0.1323, 0.194, 0.9561], ["Pd", "8f", 0.2176, 0.3165, 0.3208], ["Zn", "8f", 0.0771, 0.3017, 0.6035]], "relaxed_in": "r²SCAN", "starting_structure": "a calculated one from the Alexandria database"}, "values": {"mean_charges_e": {"Pd": -0.21, "Zn": 0.54}, "charges_of_unlike_sites_e": {"Pd1": -0.28, "Pd2": -0.24, "Pd3": -0.15}, "mean_basin_volumes_Å3": {"Pd": 15.8, "Zn": 11.1}}, "ground_state": {"method": "r²SCAN", "program": "our DFT code", "energy_above_hull_meV_per_atom": 35, "magnetic_order": "none"}, "run_times": {"this_property": ["Our DFT code, r²SCAN single point with Bader charges (14 atoms, 480 k-points): 45 s on 16 vCPUs (Intel Xeon)."]}}